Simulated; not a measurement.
{"formula": "Ba3As2P4O16", "space_group": "C2/c", "property": "point defect", "of": {"defect": "Sn on As's site"}, "method": {"name": "r²SCAN supercell at one k-point, searched from several starting structures in PBEsol, corrected for its size, and set against HSE06's band edges", "program": "VASP 6.6.1, with our DFT code for the band edges and the permittivity, and pydefect 0.10.1 for the correction"}, "notes": ["Charges from +1 to −1 were calculated, in a supercell of 100 atoms whose images lie 11.2 Å apart. There, at one mean-value k-point, away from Γ, VASP relaxed nine defect structures with PBEsol, and then, with r²SCAN, the best at each charge that the defect held. A relaxation stops, often at its first step in the second functional, once it is predicted to gain under 4 meV more in the first or 8 meV in the second, and that gain is counted. One that runs out of steps may have up to 50 meV left. The size correction (after Kumagai and Oba) uses a static permittivity of 7.0 to 10.0 by axis.", "The remaining notes are on the crystal's structure and ground state.", "The gap in r²SCAN is typically 20 to 30% too narrow, by our tests."], "caution": "Some of these results are doubtful; see the notes after them.", "structure": {"cell": {"a": 20.761, "b": 8.51, "c": 8.934, "beta": 107.73}, "sites": [["Ba", "4e", 0, 0.0321, 0.25], ["Ba", "8f", 0.2125, 0.0695, 0.7742], ["As", "8f", 0.0946, 0.4818, 0.6779], ["P", "8f", 0.1185, 0.2011, 0.0099], ["P", "8f", 0.1413, 0.3057, 0.4436], ["O", "8f", 0.0657, 0.2972, 0.3834], ["O", "8f", 0.0838, 0.07, 0.072], ["O", "8f", 0.0844, 0.3641, 0.0389], ["O", "8f", 0.1027, 0.1924, 0.8319], ["O", "8f", 0.163, 0.381, 0.6169], ["O", "8f", 0.1647, 0.4337, 0.339], ["O", "8f", 0.1823, 0.1588, 0.4561], ["O", "8f", 0.1945, 0.2054, 0.0928]], "relaxed_in": "r²SCAN", "starting_structure": "a guess, made by putting other elements into another crystal's structure, and relaxing or resizing it with learned potentials"}, "values": {"host_band_gap_eV": 6.17, "stable_charges": [1, -1], "further_charges_may_be_stable": true, "transition_levels": [{"charges": "+1/-1", "above_valence_band_eV": 2.33, "below_conduction_band_eV": 3.83}], "formation_energy_with_fermi_level_at_valence_band_top_eV": {"+1": -0.35, "0": 1.99, "-1": 4.32}, "formation_energy_with_fermi_level_in_mid_gap_eV": 1.23, "growth_for_these_energies": {"favours_the_defect": "most", "chemical_potentials_from_elements_at_0_K_eV": {"Sn": -2.19, "As": 0.0}, "in_equilibrium_with": ["elemental As", "solid As₂O₃ from the Materials Project", "solid Ba₂P₂O₇ from the Materials Project", "solid BaSn(PO₄)₂ from the Materials Project"]}, "capture_of_a_carrier": {"charge_before": 0, "captures": "electron", "zero_phonon_line_eV": 3.84, "relaxation_energy_eV": 1.64, "mean_phonon_energy_meV": 63, "huang_rhys_factor": 26.1, "classical_barrier_to_nonradiative_capture_eV": 0.74, "emission_peak_if_radiative_eV": 2.2, "emission_width_at_300_K_eV": 0.83}}, "ground_state": {"method": "r²SCAN", "program": "our DFT code", "energy_above_hull_meV_per_atom": 0, "magnetic_order": "none"}, "notes_on_the_results": {"notes": ["Aligned by the mean electrostatic potential, HSE06's valence-band top lies 0.79 eV below r²SCAN's, and its conduction-band bottom 0.40 eV above r²SCAN's, whose gap is 4.98 eV with the supercell's settings. Unless it is said below, a deep level stays put while those edges move, so its depth changes by that edge's shift.", "The level (+1/−1) takes more than one electron at once, but there the charge 0 lies 0.01 eV higher, so near that a negative U isn't shown.", "At a charge of −1, it has 3 O at 2.09 to 2.28 Å, where As had 3 O at 1.77 to 1.88 Å, and lies 0.4 Å off the site. At a charge of +1, it has 5 O at 1.97 to 2.15 Å, where As had 3 O at 1.77 to 1.88 Å, and one O atom has moved 0.9 Å towards the defect's site.", "At a charge of 0 the defect can capture an electron from the conduction-band bottom, which frees 3.84 eV. The atoms then move, by 4.8 amu^½ Å in mass-weighted distance, and give 1.64 eV to phonons, so the emission peaks at 2.20 eV. Of that relaxation, 0.39 eV is the correction for the cell's size, mostly for the ions' polarisation beyond it. The motion and its forces are only those within the cell. By the forces that set off that motion, the phonons' mean energy is 63 meV, and so the Huang–Rhys factor is 26. That makes the band 0.76 eV wide at half its height in the cold, and 0.83 eV at 300 K. The two states' parabolas cross 0.74 eV up, which is the classical barrier to capture without light. Any error in HSE06's gap passes into these energies. This capture is at the level (0/−1), 2.33 eV above the valence-band top and 3.84 eV below the conduction-band bottom. That isn't among the levels above, since the state at a charge of 0 misses being stable by 0.01 eV where it comes nearest. In that state, with one unpaired electron and 52% of the atoms' spin on one Sn, it has 5 O at 2.05 to 2.45 Å, where As had 3 O at 1.77 to 1.88 Å. Stiff modes rule the phonons' mean energy, so the Huang–Rhys factor is a lower bound. The electron is taken from its band's edge, though by this method it first traps itself in this crystal, by 2.13 eV, which would lower the zero-phonon line by as much. In our tests in GaN, this method's emission peaks were 0.15 to 0.9 eV too low.", "O₂ is taken as no richer than at 1000 K and 1 bar, and all else is at 0 K. With the Fermi level less than 0.35 eV above the valence-band top, or less than 1.85 eV below the conduction-band bottom, its energy is below zero, so it would form until it had pushed the Fermi level back.", "Only the nearest neighbours are listed, so longer bonds may be left out. HSE06 often makes so wide a gap too narrow, by a few tenths of an eV or, in the widest, by over 2 eV, so levels may lie further from one edge or both than is given, and one just inside the true gap may be missed. The edges' error also passes into the formation energies of charged states, and of those with a shallow or localised carrier."], "on_the_method": {"known_error": "Twenty donors' levels were 0.15 eV from measured ones on average, but the seven deeper than 0.1 eV were 0.4 off and the worst 1.4; formation energies were 0.5 eV off for Schottky and Frenkel pairs, nearly all in halides, and a like calculation of neutral oxygen vacancies was 0.8 eV off."}}, "run_times": {"this_property": ["Our DFT code, r²SCAN single point (50 atoms, 15 k-points): 16 s on 16 vCPUs (Intel Xeon).", "Our DFT code, HSE06 single point with band energies (50 atoms, 9 k-points, bands at 3 k-points): 8.6 min on 16 vCPUs (Intel Xeon).", "Our DFT code, r²SCAN single point with band energies (50 atoms, 36 k-points, bands at 4 k-points): 11 s on 16 vCPUs (AMD EPYC).", "Our DFT code, r²SCAN DFPT Γ-point phonons, permittivity and Born charges with their ground state (50 atoms, 15 k-points, further k-points of its own for the field's response): 4.7 min on 16 vCPUs (Intel Xeon).", "pydefect, finite-size charge corrections, 10 runs: 2 to 3 s each on 4 vCPUs (AMD EPYC), summing to 25 s.", "Its runs, timed or not, include those on the perfect crystal, and any on an element, but not those behind its hull of competing phases."]}}